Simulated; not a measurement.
{"formula": "NiRh4ZnGa2", "space_group": "P4/mmm", "property": "plasma frequency and Fermi velocity", "method": {"name": "r²SCAN", "program": "The DFT code and BoltzTraP2 26.3.1", "known_error": "In our tests on 28 metals, its plasma frequencies missed the measured ones by 13% in the median and were mostly too high, most of all in the magnets Fe and FeSn, at 1.7 and 2.6 times the measured."}, "notes": ["BoltzTraP2 interpolated the bands from 189 irreducible k-points. The sums over the Fermi surface are at 300 K, without spin–orbit coupling. The plasma frequency is Drude's, unscreened. All electrons are taken to have one mean free path λ, which isn't calculated. Correlations that make electrons heavier are left out.", "These are the figures of the magnetic order that is given, and can change much with that order.", "The remaining notes are on the crystal's structure and ground state.", "r²SCAN can give a metal moments that are too large, or that the real one lacks, and can choose the wrong order."], "values": {"plasma_frequency_eV": 4.35, "rms_fermi_velocity_1e5_m_per_s": 5.23, "resistivity_times_mean_free_path_1e-16_ohm_m2": 18.3, "lowest_plasma_frequency_eV": 4.2, "highest_plasma_frequency_eV": 4.41, "resistivity_times_mean_free_path_along_best_axis_1e-16_ohm_m2": 17.5, "resistivity_times_mean_free_path_along_worst_axis_1e-16_ohm_m2": 20.1, "spin_polarisation_of_current_percent": 45}, "structure": {"cell": {"a": 4.207, "c": 5.949}, "sites": [["Ni", "1a", 0, 0, 0], ["Rh", "4i", 0, 0.5, 0.2466], ["Zn", "1d", 0.5, 0.5, 0.5], ["Ga", "1b", 0, 0, 0.5], ["Ga", "1c", 0.5, 0.5, 0]], "relaxed_in": "r²SCAN", "starting_structure": "a calculated one from the Open Quantum Materials Database"}, "ground_state": {"method": "r²SCAN", "program": "dft", "energy_above_hull_meV_per_atom": 2, "magnetic_order": "ferromagnetic"}, "notes_on_the_results": {"notes": ["The plasma frequency is 4.41 eV in the ab plane and 4.20 along c, with a root mean square of 4.35.", "The resistivity times λ is 17.5 × 10⁻¹⁶ Ω m² in the ab plane and 20.1 along c, with a harmonic mean of 18.3.", "The mean plasma frequency is 3.70 eV for the majority spin and 2.27 eV for the minority spin, which add in squares. In these sums the two spins have 0.10 and 0.25 states per eV and atom, with root-mean-square velocities of 8.50 and 3.21 × 10⁵ m/s. With one relaxation time, the current's spin polarisation is 45%, in favour of the majority spin."]}, "run_times": {"this_property": ["r²SCAN single point with band energies, 3 runs (8 atoms, 810 k-points, spin-polarised): from 12 s (bands at 84 k-points) to 24 s (bands at 320 k-points) on 16 vCPUs (AMD EPYC), summing to 50 s.", "BoltzTraP2, band interpolation and Boltzmann transport, 2 runs (8 atoms, 15 bands): 18 s (84 irreducible k-points) and 19 s (189 irreducible k-points) on 4 vCPUs (AMD EPYC).", "Together these used 16 vCPU-minutes."]}}